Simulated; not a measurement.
{"material": "amorphous Ta₅₇Ga₃₁Hf₁₂ oxide", "nominal_atomic_percent": {"Ga": 9.9, "Hf": 3.83, "O": 68.05, "Ta": 18.21}, "how_its_cells_were_made": "The learned potential PET-MAD-S 1.6 cooled 6 melts of about 100 atoms (starting temperature 3900 to 4400 K) at 87 to 97 K/ps, with its pressure corrected to DFT's, to 45% of their starting temperature, and then to 300 K in a few ps. VASP, in r²SCAN+rVV10 without spin, then relaxed each glass's atoms and volume at 0 K. Springs kept the hot anions from pairing. So fast a quench leaves more disorder than a real glass has, and the composition may really crystallise or unmix.", "cell": "Number 1 of 6. One cell's values scatter about the glass's.", "atoms_in_the_cell": {"Ga": 10, "Hf": 4, "O": 68, "Ta": 18}, "structure": {"method": "A learned potential's quench, last relaxed in r²SCAN+rVV10 by our DFT code.", "cubic_cell_side_angstrom": 11.072, "positions_angstrom": {"Ga": [[1.04, 9.33, 8.54], [5.11, 7.96, 5.31], [5.75, 1.37, 3.17], [1.21, 1.58, 2.99], [9.97, 10.64, 10.47], [1.87, 6.41, 3.09], [7.39, 5.18, 8.55], [2.3, 6.94, 6.28], [8.4, 2.73, 3.69], [8.37, 10.79, 3.74]], "Hf": [[5.1, 6.21, 2.38], [5.26, 9.7, 1.98], [10.53, 6.72, 7.65], [10.79, 4.99, 4.74]], "O": [[6.48, 4.64, 10.17], [0.89, 5.9, 9.1], [3.47, 9.28, 1.04], [0.96, 1.22, 7.62], [5.21, 9.73, 5.75], [6.68, 3.91, 7.44], [0.86, 8.91, 2.79], [3.57, 5.02, 9.79], [2.83, 2.55, 2.6], [6.5, 4.84, 1.77], [4.68, 2.01, 4.48], [3.72, 0.56, 10.52], [9.12, 5.67, 8.58], [6.23, 6.65, 8.61], [4.06, 6.98, 6.4], [9.6, 7.09, 0.87], [0.03, 6.41, 3.14], [7.82, 10.66, 8.24], [4.5, 0.49, 2.04], [10.54, 10.38, 8.71], [0.04, 10.53, 6.11], [3.94, 7.85, 9.67], [6.85, 1.68, 10.39], [9.37, 4.2, 3.73], [8.76, 3.51, 0.57], [2.96, 9.99, 8.23], [10.87, 7.97, 9.36], [0.45, 4.85, 0.23], [7.08, 2.29, 2.3], [0.04, 2.65, 2.14], [1.84, 4.81, 4.13], [5.55, 6.97, 0.54], [1.83, 9.68, 10.24], [7.08, 2.65, 5.0], [5.19, 8.04, 3.34], [4.86, 2.89, 0.69], [1.69, 3.55, 8.01], [5.75, 1.11, 7.13], [2.64, 10.15, 5.72], [10.69, 3.41, 9.46], [8.46, 7.37, 3.5], [2.16, 7.69, 4.52], [9.32, 1.2, 3.92], [10.37, 1.27, 10.9], [5.71, 9.88, 0.04], [9.37, 8.43, 7.15], [9.46, 1.37, 7.3], [9.13, 9.68, 2.53], [9.48, 6.23, 5.83], [10.4, 8.48, 4.62], [1.1, 8.3, 6.96], [6.58, 10.73, 3.21], [10.51, 3.67, 6.28], [1.17, 0.03, 4.02], [5.28, 10.24, 8.74], [6.8, 7.38, 5.7], [3.34, 1.25, 6.67], [4.59, 4.75, 3.67], [10.78, 9.58, 0.61], [0.86, 5.85, 6.39], [4.08, 3.78, 6.11], [8.24, 10.29, 10.81], [1.78, 0.42, 1.45], [8.36, 9.93, 5.44], [1.62, 2.34, 4.83], [1.98, 2.79, 10.92], [1.34, 7.52, 0.67], [3.23, 6.26, 1.95]], "Ta": [[1.5, 9.65, 1.11], [3.84, 9.73, 10.04], [9.94, 8.03, 2.52], [3.36, 1.82, 0.81], [8.54, 7.83, 5.4], [6.79, 3.46, 0.61], [4.36, 10.74, 7.02], [5.02, 6.32, 9.95], [0.03, 6.73, 10.82], [6.85, 11.01, 9.86], [1.81, 4.3, 9.64], [5.77, 2.78, 6.28], [3.36, 3.57, 4.36], [10.54, 3.01, 0.4], [10.84, 2.66, 7.75], [1.02, 9.28, 4.8], [9.32, 10.53, 7.11], [1.67, 0.79, 5.93]]}}, "density": {"method": "The volume that VASP's r²SCAN+rVV10 gave after the learned potential's quench.", "known_error": "It was 4% from the measured density (root mean square) in 45 oxide glasses and dense films.", "g_per_cm3": 7.04}, "thermal_conductivity": {"method": "Calculated by the harmonic theory of Allen and Feldman, in r²SCAN+rVV10 without spin, by our plane-wave PAW DFT code. That relaxed the cell's atoms again at its volume, to 0.003 eV/Å, and found its force constants by perturbation theory, at 500 eV and Γ. They were interpolated to 4×4×4 wavevectors, with the long-ranged forces of the Born charges. A mode's diffusivity sums its couplings to the others by the heat flux, and we gave that sum's delta function a Gaussian's standard deviation of 1.1 meV, which is four spacings of the lower half of the modes. The modes have Bose–Einstein statistics, and the structure is frozen at every temperature. Anharmonicity, the long free paths of sound waves, any electrons' heat and a film's interfaces are left out.", "known_error": "It usually reads low, and it failed its check on films. For about 55 bulk oxide glasses at room temperature, it gave a median 0.8 of the measured value, and 0.65 to 1.1 for eight in ten. About a quarter of those were measured as diffusivities, which we multiplied by our own heat capacities. For 19 oxide and nitride films the median was 0.8 too, but that range was 0.5 to 1.6, and it predicted the changes between one laboratory's films no better than assuming none. In–Zn and In–Ga–Zn oxides read 0.45 to 0.75, and no oxide of Hf or Zr could be checked. Other temperatures are nearly unchecked, and the cold values can be much lower still, as Si₃N₄'s was at 100 K.", "cautions": ["Some of these results are doubtful; see the notes after them."], "at_300_k_w_per_m_k": 0.645, "along_x_y_and_z_at_300_k_w_per_m_k": [0.62, 0.632, 0.684], "by_temperature_w_per_m_k": {"100 K": 0.335, "150 K": 0.45, "200 K": 0.534, "250 K": 0.597, "300 K": 0.645, "400 K": 0.709, "500 K": 0.747, "600 K": 0.77}, "notes_on_the_results": {"cautions": ["In this cell, some interpolated modes away from Γ are imaginary, and are left out."]}}, "dielectric_response": {"method": "Perturbation theory in r²SCAN+rVV10 by our DFT code, on a shifted 2×2×2 mesh, with the ions' part from the harmonic modes at Γ. One soft mode can dominate that part in a cell.", "known_error": "These weren't themselves checked against measurements. In 356 oxide cells both constants were a median 2% above those of a method in VASP, whose static constant erred by about 25% against measured oxides. That one was 1.6 to 1.8 times too high for five of nine films with much La or Zr, and only 0.4 to 0.6 of the four highest measured constants, those of Nb₂O₅, SrTa₂O₆, LaLuO₃ and a bismuth borate.", "electronic_dielectric_constant": 3.95, "static_dielectric_constant": 16.2, "mean_born_charges_e": {"Ga": 3.18, "Hf": 5.06, "O": -2.3, "Ta": 5.78}}, "run_times": ["r²SCAN+rVV10 relaxation, perturbation theory with a field and Allen–Feldman sums in our DFT code (100 atoms): 563 s on 16 vCPUs (AMD EPYC)."]}